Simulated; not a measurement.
{"formula": "Cu2GaBS4", "space_group": "I-4", "property": "point defect", "of": {"defect": "Be on B's site"}, "method": {"name": "HSE06 supercell at one k-point, with the atoms held where r²SCAN left them after a search in PBEsol, and corrected for its size", "program": "VASP 6.6.1, with our DFT code for the band gap and the permittivities, and pydefect 0.10.1 for the correction", "known_error": "Only two deep acceptors' levels were checked, which were 0.06 and 0.13 eV deeper than measured."}, "notes": ["Charges from +1 to −1 were calculated, in a supercell of 48 atoms whose images lie 9.5 Å apart. There, at one mean-value k-point, away from Γ, VASP relaxed eight defect structures with PBEsol, and then, with r²SCAN, the best at each charge that the defect held. A relaxation stops, often at its first step in the second functional, once it is predicted to gain under 4 meV more in the first or 8 meV in the second, and that gain is counted. One that runs out of steps may have up to 50 meV left. The size correction (after Kumagai and Oba) uses a static permittivity of 9.4 to 9.7 by axis.", "Only the nearest neighbours are listed, so longer bonds may be left out.", "The remaining notes are on the crystal's structure and ground state.", "r²SCAN puts Cu's and Ag's filled d levels too high, so such a compound's gap is typically 0.6 to 1.1 eV too narrow, and can close."], "caution": "Some of these results are doubtful; see the notes after them.", "values": {"host_band_gap_eV": 3.08, "stable_charges": [0, -1], "transition_levels": [{"charges": "0/-1", "above_valence_band_eV": null, "below_conduction_band_eV": null}]}, "structure": {"cell": {"a": 5.138, "c": 9.851}, "sites": [["Cu", "2a", 0, 0, 0], ["Cu", "2c", 0, 0.5, 0.25], ["Ga", "2b", 0, 0, 0.5], ["B", "2d", 0, 0.5, 0.75], ["S", "8g", 0.2185, 0.2778, 0.8627]], "relaxed_in": "r²SCAN", "starting_structure": "a calculated one from the Open Quantum Materials Database"}, "ground_state": {"method": "r²SCAN", "program": "our DFT code", "energy_above_hull_meV_per_atom": 9, "magnetic_order": "none"}, "notes_on_the_results": {"notes": ["VASP then ran HSE06 on three of the defect's structures and on the perfect cell, with the atoms held. Those are the states that were stable in r²SCAN or might become so, and the hybrid hasn't tested any other charge. The valence-band top is the perfect cell's highest level, moved by r²SCAN's step from its k-point to the true top, and the gap of 3.1 eV is HSE06's by our DFT code.", "A carrier that is widely spread in r²SCAN isn't shown to be localised in the hybrid. In so small a cell its exchange with itself and the size correction then make its level too deep, so that isn't settled. In our tests such acceptors came out 0.15 to 0.35 eV deeper than measured.", "As the Fermi level rises through the gap, the defect's charge goes from 0 to −1. (0/−1) isn't settled, and came out 0.31 eV above the valence-band top and 2.77 eV below the conduction-band bottom. No positive state was found to be stable in the gap (though the crossing (+1/0) lies only 0.15 eV inside the valence band).", "Counting from the valence-band top, the study from r²SCAN's energies, in the same gap, has (0/−1) at 0.09 eV.", "At a charge of −1, it has 4 S at 2.08 Å, where B had 4 S at 1.95 Å. At a charge of 0, with one unpaired electron and 40% of the atoms' spin on four Cu and one S, it has 4 S at 2.08 Å, where B had 4 S at 1.95 Å.", "HSE06 often makes so wide a gap too narrow, by a few tenths of an eV or, in the widest, by over 2 eV, so levels may lie further from one edge or both than is given, and one just inside the true gap may be missed."]}, "run_times": {"this_property": ["Our DFT code, r²SCAN single point (8 atoms, 75 k-points): 9 s on 4 vCPUs (AMD EPYC).", "Our DFT code, HSE06 single point with band energies (8 atoms, 75 k-points, bands at 5 k-points): 46 s on 16 vCPUs (AMD EPYC).", "Our DFT code, r²SCAN single point with band energies (8 atoms, 128 k-points, bands at 4 k-points): 9 s on 4 vCPUs (AMD EPYC).", "Our DFT code, r²SCAN DFPT Γ-point phonons, permittivity and Born charges with their ground state (8 atoms, 128 k-points, further k-points of its own for the field's response): 21 s on 16 vCPUs (AMD EPYC).", "pydefect, finite-size charge corrections, 10 runs: 2 to 3 s each on 4 vCPUs (AMD EPYC), summing to 24 s.", "Its runs, timed or not, include those on the perfect crystal, and the semilocal search for the defect's structures."]}}